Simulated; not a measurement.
{"formula": "TiCoSb", "space_group": "F-43m", "property": "sound speeds, the Debye temperature, and rough estimates of the thermal conductivity", "method": {"name": "Christoffel's equation for sound, starting from the crystal as relaxed in r²SCAN+rVV10", "program": "dft", "run_in": "r²SCAN+rVV10", "by_quantity": ["Debye temperature, longitudinal speed of sound, transverse speed of sound: r²SCAN+rVV10, from the elastic constants"], "in_general": "The elastic constants, from strained cells in the ground state's own method, give the speeds and the Debye temperature. Cahill's model gives the conductivity of a glass, and Slack's formula a rough one for the crystal, with no scattering calculated and the anharmonicity guessed from Poisson's ratio. In our test on 51 measured crystals, with r²SCAN's elastic constants, Slack's was typically off by a factor of 2.6, either way. The ground state's own program gives the stresses. Our own scripts fit the elastic constants to them, and apply the published formulas."}, "structure": {"cell": {"a": 5.836}, "sites": [["Ti", "4a", 0, 0, 0], ["Co", "4c", 0.25, 0.25, 0.25], ["Sb", "4b", 0.5, 0.5, 0.5]], "relaxed_in": "r²SCAN+rVV10", "starting_structure": "a calculated one from the Materials Project"}, "values": {"longitudinal_sound_speed_of_a_polycrystal_in_km/s": 5.99, "shear_sound_speed_of_a_polycrystal_in_km/s": 3.37, "Debye_mean_of_the_sound_speeds_in_km/s": 3.74, "highest_sound_speed_in_any_direction_in_km/s": 6.23, "lowest_sound_speed_in_any_direction_in_km/s": 3.18, "acoustic_impedance_of_a_polycrystal_in_MRayl": 45.8, "Debye_temperature_from_the_elastic_constants_in_K": 437, "least_lattice_thermal_conductivity_at_300_K_by_Cahill's_model_in_W/(m_K)": 0.95, "lattice_thermal_conductivity_at_300_K_by_Slack's_formula_in_W/(m_K)": 32.5}, "notes_on_the_results": {"notes": ["Sound, from the elastic constants by the DFT code's r²SCAN+rVV10: in a polycrystal 5.99 km/s lengthwise and 3.37 in shear, from a bulk modulus of 159 GPa, a shear modulus of 86.8 GPa and a density of 7.64 g/cm³. Its acoustic impedance is 45.8 MRayl.", "The three waves' speeds in km/s are 6.23, 3.18 and 3.18 along a. Over all directions they range from 3.18 to 6.23.", "Debye temperature: 437 K, from a mean speed of 3.74 km/s, which is over the single crystal's directions and weights the slowest waves most.", "Cahill's model gives 0.95 W/(m K) at 300 K for the conductivity that its lattice would have as a glass, which is roughly the least that it could have.", "Slack's formula gives 32 W/(m K) at 300 K, for 3 atoms in the primitive cell and a Grüneisen parameter of 1.59, which is only guessed from Poisson's ratio, 0.27. No scattering of phonons was calculated."]}, "run_times": {"this_calculation": ["r²SCAN+rVV10 relaxation in a fixed cell for the elastic constants, 2 runs (3 atoms, 7×7×7 k-mesh, 3 steps): 8 s each on 4 vCPUs (AMD EPYC)."]}}